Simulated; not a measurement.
{"formula": "CaMgMnCl6", "space_group": "P4_2nm", "property": "refractive index and optical absorption", "method": {"name": "r²SCAN+U by independent particles, moved to HSE06's gap, without excitons, local fields, phonons or spin–orbit coupling", "program": "dft", "known_error": "We have no test on magnets, and in our tests on 54 other crystals with direct gaps over 1.2 eV, it missed the refractive index measured below the gap by 3% on average."}, "notes": ["In a magnet one shift for all transitions is crude, and those within an ion's own shell, which colour many such crystals, are missing.", "The onsets share the error of HSE06's gap. We have no test on such salts of divalent manganese, and in our tests on ten ionic halides without moments, to which it gave 4 to 6 eV, HSE06 was 1.1 to 2.6 eV narrower than the measured band gap.", "The remaining notes are on the crystal's structure and ground state.", "In our tests on five chlorides and bromides, the gap in r²SCAN with a U was up to 1.5 eV too narrow.", "r²SCAN+U can choose the wrong magnetic order, or give one to a crystal that really has none."], "values": {"refractive_index_at_long_wavelengths": 1.72, "electronic_permittivity": 2.97, "refractive_index_at_589_nm": 1.75, "refractive_index_at_589_nm_by_polarisation": {"across c": 1.74, "along c": 1.76}, "birefringence_at_long_wavelengths": 0.022, "birefringence_at_589_nm": 0.022, "abbe_number": 45, "onset_of_direct_absorption_at_1_per_μm_eV": 6.25, "onset_above_band_gap_eV": 0.57, "onset_of_direct_absorption_at_10_per_μm_eV": 6.45, "direct_absorption_at_589_nm_per_μm": 0, "efficiency_of_an_ideal_solar_cell_0.5_μm_thick_by_direct_absorption_percent": 0.0}, "structure": {"cell": {"a": 6.135, "c": 11.627}, "sites": [["Ca", "2a", 0, 0, 0], ["Mg", "2a", 0, 0, 0.333], ["Mn", "2a", 0, 0, 0.6676], ["Cl", "4c", 0.186, 0.186, 0.4981], ["Cl", "4c", 0.202, 0.202, 0.1783], ["Cl", "4c", 0.2058, 0.2058, 0.8239]], "relaxed_in": "r²SCAN+U (U = 1.7 eV on Mn)", "starting_structure": "a calculated one from the Alexandria database"}, "ground_state": {"method": "r²SCAN+U", "program": "dft", "energy_above_hull_meV_per_atom": 27, "magnetic_order": "antiferromagnetic"}, "notes_on_the_results": {"notes": ["Every transition is moved up by 0.85 eV, which makes the least direct gap 5.69 eV, as in HSE06. That is also its band gap, to within 0.02 eV.", "The transition across r²SCAN+U's least direct gap is forbidden or nearly so: its Kane energy 2|p|²/m is under 0.01 eV. The first transition at that point whose mean Kane energy is 1 eV or more lies 1.62 eV higher.", "Direct absorption that is under 1 per μm, but can still matter in a thick piece, begins at the least direct gap of 5.69 eV.", "Some polarisation reaches 1 per μm at 5.83 eV, and at 6.33 eV all of them do, a spread of 0.51 eV. By axis, it is first reached at 5.94 eV across c and 6.04 eV along c. In between, the strongest absorption falls back to 0.51 per μm, at 6.12 eV.", "Up to 13 eV, the mean ε₂, smoothed by 0.1 eV, has peaks of 3.7 at 8.5 eV, 4.1 at 10.1 eV and 3.9 at 12.3 eV."]}, "run_times": {"this_property": ["HSE06 single point with band energies (36 atoms, 8 k-points, bands at 6 k-points, spin-polarised): 2.3 min on 32 vCPUs (Intel Xeon).", "r²SCAN+U single point with independent-particle optics (36 atoms, 64 k-points, 354 bands, k·p interpolation between the k-points, spin-polarised): 9.6 min on 16 vCPUs (Intel Xeon).", "r²SCAN+U single point with independent-particle optics (36 atoms, 64 k-points, 1 k-point for the optics, 131 empty bands, spin-polarised): 3.6 min on 16 vCPUs (Intel Xeon).", "Together these used 4.7 vCPU-hours."]}}